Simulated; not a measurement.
{"formula": "CeCoGe2", "space_group": "Cmcm", "property": "plasma frequency and Fermi velocity", "method": {"name": "r²SCAN", "program": "The DFT code and BoltzTraP2 26.3.1", "known_error": "In our tests on 28 metals, its plasma frequencies missed the measured ones by 13% in the median and were mostly too high, most of all in the magnets Fe and FeSn, at 1.7 and 2.6 times the measured."}, "notes": ["BoltzTraP2 interpolated the bands from 8162 irreducible k-points. The sums over the Fermi surface are at 300 K, without spin–orbit coupling, averaged over magnetic domains. The plasma frequency is Drude's, unscreened. All electrons are taken to have one mean free path λ, which isn't calculated. Correlations that make electrons heavier are left out.", "These are the figures of the magnetic order that is given, and can change much with that order.", "Where Ce's 4f states lie at the Fermi level, their correlation can make the real velocity and plasma frequency far lower.", "The remaining notes are on the crystal's structure and ground state.", "r²SCAN leaves the 4f electron of trivalent Ce at the Fermi level, which can make an insulator a metal. A partly filled 4f shell has several states in r²SCAN, and a calculation can end in one that is up to 0.1 eV per atom above the lowest.", "r²SCAN can give a metal moments that are too large, or that the real one lacks, and can choose the wrong order."], "caution": "The crystal's structure or ground state is in some doubt; see the notes after the results.", "structure": {"cell": {"a": 4.22, "b": 16.799, "c": 4.18}, "sites": [["Ce", "4c", 0, 0.1103, 0.25], ["Co", "4c", 0, 0.3197, 0.25], ["Ge", "4c", 0, 0.4564, 0.25], ["Ge", "4c", 0, 0.7501, 0.25]], "relaxed_in": "r²SCAN", "starting_structure": "a calculated one from the Materials Project"}, "values": {"plasma_frequency_eV": 1.7, "rms_fermi_velocity_1e5_m_per_s": 1.52, "resistivity_times_mean_free_path_1e-16_ohm_m2": 31.0, "lowest_plasma_frequency_eV": 1.34, "highest_plasma_frequency_eV": 1.99, "resistivity_times_mean_free_path_along_best_axis_1e-16_ohm_m2": 23.8, "resistivity_times_mean_free_path_along_worst_axis_1e-16_ohm_m2": 43.7}, "ground_state": {"method": "r²SCAN", "program": "dft", "energy_above_hull_meV_per_atom": 0, "magnetic_order": "antiferromagnetic"}, "notes_on_the_results": {"notes": ["The plasma frequency is 1.99 eV along c, 1.71 along a and 1.34 along b, with a root mean square of 1.70. On their own k-mesh, these sums have 0.89 states per eV and atom at the Fermi level.", "The resistivity times λ is 23.8 × 10⁻¹⁶ Ω m² along c, 31.3 along a and 43.7 along b, with a harmonic mean of 31.0.", "The remaining notes are on the crystal's structure and ground state.", "In its magnetic order, a distortion strains the crystal by up to 0.3% and shifts atoms by up to 0.02 Å, which is averaged out in the structure that is given."]}, "run_times": {"this_property": ["r²SCAN single point with band energies, 29 runs (16 atoms, 350 k-points, spin-polarised): from 9.1 min (bands at 521 k-points) to 16 min (bands at 544 k-points) on 16 vCPUs (AMD EPYC), summing to 6.0 h.", "BoltzTraP2, band interpolation and Boltzmann transport, 4 runs (16 atoms): from 4 s (20 bands, 380 irreducible k-points) to 38 s (20 bands, 2,858 irreducible k-points) on 4 vCPUs (AMD EPYC), summing to 56 s.", "BoltzTraP2, band interpolation and Boltzmann transport (16 atoms, 20 bands, 8,162 irreducible k-points): 3.1 min on 32 vCPUs (AMD EPYC).", "Together these used 97 vCPU-hours."]}}